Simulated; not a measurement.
{"formula": "CsSi", "space_group": "I4_1/acd", "property": "spin–orbit splittings at the band edges", "method": {"name": "r²SCAN with spin–orbit coupling", "program": "dft", "known_error": "In our tests on 11 semiconductors with no atom heavier than tellurium, r²SCAN's split-off energies were typically 5% under the measured ones (in Carrier and Wei, arXiv:cond-mat/0403409), while its gaps are usually too narrow, and its spin splittings have had only one test against measurement (Sakano et al., arXiv:1205.3005)."}, "notes": ["The bands, and so the gap, were made self-consistent with spin–orbit coupling, with no atom moved.", "The crystal has an inversion, which with time reversal keeps every level twofold, so no band's spins are split.", "Coordinates of k are in the reciprocal axes of the conventional cell.", "The remaining notes are on the crystal's structure and ground state.", "A real form can lie above another if it is made at high pressure or temperature. DFT can also misrank two forms, as r²SCAN puts rutile above anatase, and hcp Co above bcc.", "The gap in r²SCAN is typically 20 to 30% too narrow, by our tests."], "caution": "The crystal's structure or ground state is in some doubt; see the notes after the results.", "values": {"r²SCAN_gap_without_the_coupling_eV": 1.42, "r²SCAN_gap_with_the_coupling_eV": 1.42, "valence_top_at": "Γ", "conduction_bottom_at": "zone-boundary point k = (0, 0, 1)", "valence_spin_splitting_meV": 0, "valence_spin_splitting_coefficient_α_eV_Å": 0, "conduction_spin_splitting_meV": 0, "conduction_spin_splitting_coefficient_α_eV_Å": 0}, "structure": {"origin_choice": 2, "cell": {"a": 11.415, "c": 18.572}, "sites": [["Cs", "16e", 0.141, 0, 0.25], ["Cs", "16f", 0.1203, 0.3703, 0.125], ["Si", "32g", 0.0564, 0.1601, 0.4207]], "relaxed_in": "r²SCAN", "starting_structure": "a calculated one from the Materials Project"}, "ground_state": {"method": "r²SCAN", "program": "dft", "energy_above_hull_meV_per_atom": 13, "magnetic_order": "none"}, "notes_on_the_results": {"notes": ["Without the coupling, neither edge is a threefold level that lies clear of the other bands, so no split-off energy is given.", "The remaining notes are on the crystal's structure and ground state.", "The crystal lies 13 meV per atom above another structure of this formula, a measured one (COD 8102923) in space group P-43n."]}, "run_times": {"this_property": ["r²SCAN+SOC single point with band energies (32 atoms, 2×2×2 k-mesh, with a search for the band edges over many further k-points): 31 s on 16 vCPUs (AMD EPYC)."]}}